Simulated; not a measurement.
{"material": "amorphous Si₈₈H₁₂ at 2.167 g/cm³", "nominal_atomic_percent": {"H": 12.0, "Si": 88.0}, "how_its_cells_were_made": "Learned potentials (NEPs) cooled 6 melts of about 109 atoms (starting temperature 2000 to 2300 K) at 19 to 320 K/ps, at the stated density. Of several coolings of each, the amorphous one of lowest energy was annealed by the learned potential PET-MAD. The amorphous ones were 5 from NEP89 and 1 from the NEP fitted to PBEsol. VASP, in r²SCAN+rVV10 without spin, then relaxed each glass's atoms at 0 K. Springs hindered gas molecules from forming while it was hot. The density is an input. So fast a quench leaves far more dangling bonds than a real film has, and the composition may really crystallise or unmix.", "cell": "Number 6 of 6. One cell's values scatter about the glass's.", "atoms_in_the_cell": {"H": 12, "Si": 93}, "structure": {"method": "A learned potential's quench, last relaxed in r²SCAN+rVV10 by our DFT code.", "cubic_cell_side_angstrom": 12.622, "positions_angstrom": {"H": [[11.57, 6.56, 8.32], [1.59, 6.93, 8.64], [2.36, 8.67, 3.08], [2.64, 6.38, 3.28], [11.54, 8.06, 6.64], [0.93, 8.42, 5.37], [3.16, 5.8, 5.18], [1.82, 9.77, 6.87], [6.22, 6.2, 3.62], [4.18, 8.22, 4.25], [4.24, 1.74, 4.63], [4.72, 8.62, 1.68]], "Si": [[3.59, 4.47, 5.7], [3.6, 12.33, 6.01], [3.06, 10.43, 7.37], [9.25, 1.83, 12.21], [8.72, 9.66, 7.03], [9.24, 2.09, 8.29], [7.05, 7.38, 4.03], [12.35, 0.18, 6.97], [3.26, 3.58, 9.29], [10.18, 9.57, 8.95], [7.34, 3.24, 12.38], [6.67, 10.75, 7.74], [9.91, 6.45, 12.34], [0.92, 12.23, 12.49], [11.84, 3.67, 10.92], [10.9, 2.04, 6.45], [9.3, 10.88, 5.13], [9.48, 9.84, 3.09], [5.92, 0.01, 0.69], [10.18, 2.47, 4.06], [5.49, 7.22, 10.21], [9.27, 6.53, 4.34], [12.0, 0.28, 9.31], [1.91, 1.44, 11.3], [1.28, 7.32, 10.06], [0.54, 11.33, 3.51], [3.85, 6.24, 0.24], [6.76, 3.25, 3.88], [2.44, 0.12, 3.91], [7.37, 4.26, 1.9], [5.61, 3.76, 9.16], [2.08, 1.07, 7.16], [6.05, 0.08, 6.49], [7.38, 12.19, 4.61], [2.75, 11.23, 9.6], [5.63, 1.14, 9.69], [8.85, 5.75, 10.43], [10.94, 8.09, 3.54], [0.73, 5.44, 11.37], [5.48, 1.88, 11.99], [6.63, 5.12, 10.88], [12.29, 8.15, 1.54], [9.12, 5.64, 6.48], [3.41, 7.82, 11.14], [1.72, 3.1, 5.97], [9.1, 11.22, 10.26], [2.95, 3.32, 2.29], [6.15, 5.78, 0.58], [11.02, 8.54, 12.19], [2.47, 5.6, 2.03], [2.94, 4.59, 11.41], [9.29, 10.11, 12.27], [7.19, 8.66, 11.19], [12.22, 9.05, 10.2], [11.07, 5.26, 7.79], [6.81, 11.58, 9.93], [1.42, 9.52, 2.29], [7.73, 8.6, 2.2], [7.95, 7.47, 7.41], [5.01, 9.22, 7.08], [5.83, 9.63, 1.53], [9.49, 4.63, 3.0], [6.96, 2.1, 7.6], [5.67, 10.9, 3.52], [8.14, 1.42, 3.46], [1.38, 2.26, 3.68], [12.53, 3.51, 7.36], [5.38, 4.96, 7.13], [0.48, 2.36, 9.53], [3.68, 10.12, 11.47], [10.01, 4.04, 9.46], [8.69, 7.89, 9.55], [9.85, 11.45, 1.45], [7.3, 4.03, 6.09], [5.89, 10.61, 11.96], [8.21, 0.51, 1.3], [11.92, 1.93, 2.51], [12.03, 12.36, 1.72], [3.34, 2.66, 0.03], [10.92, 5.02, 1.25], [11.73, 11.1, 5.42], [2.63, 10.9, 0.8], [9.86, 0.74, 10.11], [5.38, 8.94, 4.8], [12.11, 8.77, 5.47], [7.86, 7.32, 0.34], [4.09, 12.1, 2.28], [4.49, 3.09, 4.02], [3.23, 0.95, 9.35], [0.53, 11.19, 10.42], [5.67, 7.16, 7.89], [0.4, 6.0, 1.03], [11.19, 2.91, 0.43]]}}, "density": {"method": "It's an input.", "g_per_cm3": 2.17}, "pressure": {"method": "The static pressure at that density, in r²SCAN+rVV10 by our DFT code.", "known_error": "It was within 1.5 GPa of VASP's in 19 films. It depends on the quench, and isn't a prediction of a deposited film's stress.", "gpa": -0.3}, "thermal_conductivity": {"method": "Calculated by the harmonic theory of Allen and Feldman, in r²SCAN+rVV10 without spin, by our plane-wave PAW DFT code. That relaxed the cell's atoms again at its volume, to 0.003 eV/Å, and found its force constants by perturbation theory, at 500 eV and the k-point (¼, ¼, ¼). They were interpolated to 4×4×4 wavevectors. The long-ranged forces of the Born charges are left out in this cell, where the filled and empty levels at that k-point, which may be a defect's, lie within 0.5 eV, and the levels there are smeared by 0.05 eV. A mode's diffusivity sums its couplings to the others by the heat flux, and we gave that sum's delta function a Gaussian's standard deviation of 1.1 meV, which is four spacings of the lower half of the modes. The modes have Bose–Einstein statistics, and the structure is frozen at every temperature. Anharmonicity, the long free paths of sound waves, any electrons' heat and a film's interfaces are left out.", "known_error": "It failed its check, and can read far too low. For 17 films of silicon nitride, silicon and carbon at room temperature, it gave a median 0.7 of the measured value, and 0.4 to 1.0 for eight in ten. It told them apart no better than one constant does. Hydrogenated silicon came out at a third of the measured value, and a bulk diamond-like carbon at under a tenth. Three carbon films read 0.8 to 1.5 at room temperature, and 0.4 to 0.9 at 100 K.", "cautions": ["Some of these results are doubtful; see the notes after them."], "at_300_k_w_per_m_k": 0.614, "along_x_y_and_z_at_300_k_w_per_m_k": [0.634, 0.555, 0.653], "by_temperature_w_per_m_k": {"100 K": 0.377, "150 K": 0.49, "200 K": 0.553, "250 K": 0.591, "300 K": 0.614, "400 K": 0.64, "500 K": 0.653, "600 K": 0.66}, "notes_on_the_results": {"cautions": ["In this cell, halving or doubling the Gaussian changes the value at 100 K by 10%."]}}, "run_times": ["r²SCAN+rVV10 relaxation, perturbation theory and Allen–Feldman sums in our DFT code (105 atoms): 1,526 s on 16 vCPUs (AMD EPYC)."]}